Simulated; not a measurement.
{"formula": "Ti4AuC2", "space_group": "Cmcm", "property": "Bader charges", "method": {"name": "r²SCAN, with Bader's analysis of the density", "program": "our DFT code", "known_error": "In our tests on over 100 crystals, our DFT code's and VASP's mean charges of an element differed by 0.01 e in the median, and by about 0.3 e at most, in perchlorates, where our DFT code's match a calculation with all the electrons."}, "notes": ["Sites are numbered by element in the order of the structure's list, and are given only where an element's atoms differ by 0.05 e or more.", "A Bader charge is not an oxidation state: in a salt it's usually smaller, and in an alloy it also counts how the atoms share the space.", "Our own script averages the atoms' charges, and gives any maximum of the density on a bond between two like atoms of a non-metal or metalloid to those atoms.", "Electrons between the atoms, as in an electride, count as an atom's unless the density has a maximum there.", "The values leave out spin–orbit coupling."], "structure": {"cell": {"a": 3.137, "b": 10.642, "c": 11.204}, "sites": [["Ti", "4a", 0, 0, 0], ["Ti", "4c", 0, 0.4138, 0.25], ["Ti", "8f", 0, 0.2585, 0.6034], ["Au", "4c", 0, 0.1091, 0.25], ["C", "8f", 0, 0.3654, 0.0581]], "relaxed_in": "r²SCAN", "starting_structure": "a calculated one from the Alexandria database"}, "values": {"mean_charges_e": {"Ti": 1.49, "Au": -1.89, "C": -2.05}, "charges_of_unlike_sites_e": {"Ti1": 1.68, "Ti2": 1.21, "Ti3": 1.54}, "mean_basin_volumes_Å3": {"Ti": 9.9, "Au": 25.8, "C": 14.1}}, "ground_state": {"method": "r²SCAN", "program": "our DFT code", "energy_above_hull_meV_per_atom": 60, "magnetic_order": "none"}, "run_times": {"this_property": ["Our DFT code, r²SCAN single point with Bader charges (14 atoms, 576 k-points): 19 s on 16 vCPUs (Intel Xeon)."]}}